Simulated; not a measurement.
{"formula": "Cu2In2Hf3Se8", "space_group": "C2/m", "property": "spin–orbit splittings at the band edges", "method": {"name": "r²SCAN with spin–orbit coupling", "program": "dft", "known_error": "In our tests on 11 semiconductors with no atom heavier than tellurium, r²SCAN's split-off energies were typically 5% under the measured ones (in Carrier and Wei, arXiv:cond-mat/0403409), while its gaps are usually too narrow, and its spin splittings have had only one test against measurement (Sakano et al., arXiv:1205.3005)."}, "notes": ["The bands, and so the gap, were made self-consistent with spin–orbit coupling, with no atom moved.", "The crystal has an inversion, which with time reversal keeps every level twofold, so no band's spins are split.", "Coordinates of k are in the reciprocal axes of the conventional cell.", "The remaining notes are on the crystal's structure and ground state.", "r²SCAN puts Cu's and Ag's filled d levels too high, so such a compound's gap is typically 0.6 to 1.1 eV too narrow, and can close."], "values": {"r²SCAN_gap_without_the_coupling_eV": 0.81, "r²SCAN_gap_with_the_coupling_eV": 0.76, "valence_top_at": "near k = (0.64, 0, −0.28)", "conduction_bottom_at": "zone-boundary point k = (0, 0, 0.5)", "valence_spin_splitting_meV": 0, "valence_spin_splitting_coefficient_α_eV_Å": 0, "conduction_spin_splitting_meV": 0, "conduction_spin_splitting_coefficient_α_eV_Å": 0}, "structure": {"cell": {"a": 14.643, "b": 3.802, "c": 14.287, "beta": 113.23}, "sites": [["Cu", "4i", 0.4539, 0, 0.8021], ["In", "4i", 0.1614, 0, 0.7911], ["Hf", "2a", 0, 0, 0], ["Hf", "4i", 0.158, 0, 0.378], ["Se", "4i", 0.148, 0, 0.1881], ["Se", "4i", 0.2007, 0, 0.5807], ["Se", "4i", 0.3951, 0, 0.0468], ["Se", "4i", 0.4778, 0, 0.6452]], "relaxed_in": "r²SCAN", "starting_structure": "a calculated one from the Open Quantum Materials Database"}, "ground_state": {"method": "r²SCAN", "program": "dft", "energy_above_hull_meV_per_atom": 51, "magnetic_order": "none"}, "notes_on_the_results": {"notes": ["Without the coupling, the valence edge at the zone-boundary point k = (1, 0, −0.5) has three levels within 371 meV. With it, the second pair of levels there lies 200 meV lower than the first, and the third 490 meV lower. The closest fit to one threefold level has a split-off energy of 284 meV. That doesn't count as a value, since levels so far apart may be unrelated, and fit by chance.", "Without the coupling, the conduction edge isn't a threefold level that lies clear of the other bands, so it gets no split-off energy."]}, "run_times": {"this_property": ["r²SCAN+SOC single point with band energies (15 atoms, 48 k-points, with a search for the band edges over many further k-points): 55 s on 16 vCPUs (Intel Xeon)."]}}